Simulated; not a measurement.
{"formula": "Mn2F5", "space_group": "C2/c", "property": "magnetic moments under pressure", "method": {"name": "r²SCAN+U (U = 1.7 eV on Mn), from cells of slightly less and more volume with the shape and atoms relaxed, at 0 K", "program": "dft", "known_error": "In our tests of r²SCAN on three strongly magnetic metals, the net moment's fall with pressure was within 12% of the measured one in two of them, but three times too small in YFe₂, and in 29 crystals whose d ln m/d ln V was 1 or more, another meta-GGA found no magnetic order in half, and typically differed by a factor of two in the rest."}, "notes": ["The remaining notes are on the crystal's structure and ground state.", "r²SCAN+U can choose the wrong magnetic order, or give one to a crystal that really has none."], "caution": "Some of these results are doubtful; see the notes after them.", "structure": {"cell": {"a": 12.408, "b": 4.779, "c": 5.298, "beta": 98.05}, "sites": [["Mn", "8f", 0.123, 0.2219, 0.1005], ["F", "4e", 0, 0.9697, 0.25], ["F", "8f", 0.0966, 0.4424, 0.3951], ["F", "8f", 0.2056, 0.0646, 0.833]], "relaxed_in": "r²SCAN+U (U = 1.7 eV on Mn)", "starting_structure": "a calculated one from the Materials Project"}, "values": {"log_moment_slope_with_log_volume": null, "hydrostatic_bulk_modulus_GPa": null}, "ground_state": {"method": "r²SCAN+U", "program": "dft", "energy_above_hull_meV_per_atom": 47, "magnetic_order": "antiferromagnetic", "kind_of_order_is_decided_in_this_method": false}, "notes_on_the_results": {"notes": ["Under pressure the stress doesn't follow the strain smoothly, as happens near a transition, so the numbers that follow may be far off, and don't count as results. With 2% less and more volume (steps of 0.02 in ln V), and the shape and atoms relaxed, in the same magnetic order, the pressure changes by +1.23 and −0.60 GPa, which is a bulk modulus of 45.7 GPa. Each 1% of volume changes a by 0.24%, b by 0.17% and c by 0.44%, and the angles too. The integral of the spin density's size, which is 1.30 μB per atom, changes by −0.06% when squeezed and by +0.03% when stretched, so d ln m/d ln V is 0.02.", "A small strain leads to a lower energy, so the structure may be unstable, and these results are for it with its symmetry kept.", "The remaining notes are on the crystal's structure and ground state.", "Started from a learned potential's guess instead, DFT relaxes the crystal into another form, with space group C2/c and 12.36 Å³ per atom, which is 14 meV per atom lower.", "The crystal lies 47 meV per atom above another structure of this formula, one from our own calculations in space group P-1.", "The magnetic order is undecided, since the lowest states are too close to rank with confidence.", "The crystal comes out as a metal with its U, which suits insulators: a U favours moments, and an order of charges or orbitals that would open a gap can be missed."]}, "run_times": {"this_property": ["r²SCAN+U relaxation in a fixed cell, 9 runs (28 atoms, 294 k-points, spin-polarised): from 65 s (4 steps) to 2.5 min (5 steps) on 16 vCPUs, summing to 16 min."]}}